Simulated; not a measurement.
{"formula": "Ba2CaZn6", "space_group": "P6/mmm", "property": "optical response and colour of a metal", "method": {"name": "r²SCAN", "program": "dft", "known_error": "In our tests on 21 metals, its reflectance near 633 nm missed the measured one by 4 percentage points in the median, but by 19 to 28 in copper, TiN and AuAl₂, and in an earlier test by 38 in VN."}, "notes": ["The spectrum is that of independent particles, without local fields or spin–orbit coupling. The free electrons' damping isn't calculated, but taken as 0.1 eV. The transitions between bands are smeared by 0.1 eV, and their lifetimes, which would smooth peaks and dips, are left out.", "A reflectance is a flat surface's at normal incidence, and the colour is that of its mirror reflection in daylight. They and ε are means over polarisations. The film is free-standing and has that mean ε, and the sunlight is AM1.5G. The sphere is far smaller than the wavelength, and a value for a range is a mean over photon energy.", "The lowest plasmon is taken as the first energy at which ε₁ rises through zero with an ε₂ under 2, or under 5 if that zero is sharp. The strongest peak of energy loss can lie far higher. Over 8 eV ε₁ often grazes zero, so the plasmon can be many eV wide, and another zero could have counted. Its energy hasn't been tested against measurement."], "values": {"unscreened_plasma_energy_of_free_electrons_eV": 4.52, "least_unscreened_plasma_energy_over_polarisations_eV": 4.4, "polarisation_of_plasmon_and_onset": "none, as they are those of the mean ε", "lowest_plasmon_eV": 9.91, "interband_onset_eV": null, "reflectance_percent": {"450 nm": 52, "550 nm": 66, "633 nm": 71, "650 nm": 71}, "permittivity_at_633_nm": {"ε1": -11, "ε2": 8.2}, "interband_ε2": {"0.5 eV": 79, "0.75 eV": 37, "1 eV": 28, "1.25 eV": 21, "1.5 eV": 18, "2 eV": 7.5, "3 eV": 4.5, "5 eV": 4.1}, "plasmonic_quality_−ε1/ε2_at_633_nm": 1.4, "colour_CIELAB": {"L*": 85, "a*": -3, "b*": 11, "C*": 11}, "sunlight_absorbed_by_an_opaque_piece_percent": 29, "daylight_through_a_10_nm_film_percent": 48, "width_of_hyperbolic_range_eV": 0.0, "absorption_of_a_small_sphere_in_water_um2_per_um3": {"400 to 700 nm": 40, "700 to 1350 nm": 5.1}, "mean_interband_ε2_from_800_to_2500_nm": 32}, "structure": {"cell": {"a": 7.861, "c": 4.417}, "sites": [["Ba", "2c", "1/3", "2/3", 0], ["Ca", "1a", 0, 0, 0], ["Zn", "6k", 0.3234, 0, 0.5]], "relaxed_in": "r²SCAN", "starting_structure": "a calculated one from the Alexandria database"}, "ground_state": {"method": "r²SCAN", "program": "dft", "energy_above_hull_meV_per_atom": 48, "magnetic_order": "none"}, "notes_on_the_results": {"notes": ["The free electrons' plasma energy is 4.52 eV (4.4 across c and 4.7 along c). With the transitions between bands, the lowest plasmon lies at 9.91 eV, where the mean ε₁ rises through zero and ε₂, with the free electrons' part, is 0.63.", "Up to 8 eV, the mean ε₂ of the transitions between bands has a local peak of 6.3 at 4.0 eV. It is already over 1 at 0.3 eV, the lowest energy that is looked at, so no onset is given. A clear window, in which it stays under 1 just above the plasmon, is looked for only where the plasmon lies under 5 eV.", "At 633 nm, by axis, ε is −15 + 9.7i across c and −4.8 + 5.0i along c. Depending on the polarisation, it reflects 77% across c and 59% along c, a contrast of 18 points.", "Between 0.5 and 5 eV, a small sphere of it in water absorbs with its most prominent peak at 2.73 eV, where its cross-section for each volume is 78 μm² per μm³ and ε is −4.2 + 3.1i for the polarisation that absorbs most. By 5 eV that cross-section has risen further, to 105. The sphere's plasmon needs ε₁ near −3.5 and a small ε₂.", "From 3.78 eV to 5.02 eV, ε₁ is negative for one polarisation and positive for another, and that is the widest of several such stretches. But to count as hyperbolic it has to be larger in size than ε₂ in both, and no such range is 0.05 eV wide. Within that stretch it comes nearest at 4.80 eV, where ε is −2.5 + 3.0i across c and 1.2 + 4.9i along c."]}, "run_times": {"this_property": ["r²SCAN single point with independent-particle optics (9 atoms, 360 k-points, 135 bands, k·p interpolation between the k-points): 87 s on 4 vCPUs (AMD EPYC)."]}}